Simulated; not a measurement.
{"formula": "YBiOSe2", "space_group": "P4/nmm", "property": "infrared spectrum", "method": {"name": "r²SCAN+rVV10, from the harmonic vibrations at Γ and the Born charges, with the response to a field in r²SCAN", "program": "dft", "known_error": "In our tests of r²SCAN on 200 measured infrared and Raman lines of 41 crystals, half of the frequencies were within 1.6% and nine in ten within 7%, soft ones worst, but no intensity was compared with a measurement."}, "notes": ["By symmetry, the optical modes are 4A1g + B1g + 5Eg, seen in Raman spectra alone; and 4A2u + 4Eu, seen in infrared spectra alone.", "Only a few kinds of bond are examined in naming a mode's motion, so it may also stretch others.", "The lines are at their harmonic, transverse frequencies. Stability away from Γ wasn't calculated. Intensities are areas, averaged over directions and for a mole of the formula as it's written. A relative one has the largest as 100, and is null where symmetry forbids the line. Brackets give the direction of the field that is absorbed. Only the main shares of the kinetic energy are given.", "The remaining notes are on the crystal's structure and ground state.", "The ground state's two gaps alone don't show whether spin–orbit coupling has inverted the bands.", "Without spin–orbit coupling, the gap in r²SCAN+rVV10 of a compound of Pb, Bi or Po can be far wider than the real one, as it is in PbTe and Bi₂Te₃.", "With spin–orbit coupling a gap in r²SCAN+rVV10 is usually too narrow, unless the bands are inverted, so it needn't be nearer the real one than the gap without."], "caution": "Some of these results are doubtful; see the notes after them.", "structure": {"origin_choice": 2, "cell": {"a": 3.99, "c": 14.658}, "sites": [["Y", "2c", 0.25, 0.25, 0.0733], ["Bi", "2c", 0.25, 0.25, 0.6404], ["O", "2a", 0.75, 0.25, 0], ["Se", "2c", 0.25, 0.25, 0.4014], ["Se", "2c", 0.25, 0.25, 0.8208]], "relaxed_in": "r²SCAN+rVV10", "starting_structure": "a calculated one from the Alexandria database"}, "values": {"infrared_active_lines": 8, "strongest_line_cm-1": 342, "its_intensity_km_per_mol": 1337, "total_intensity_km_per_mol": 4607, "highest_polar_longitudinal_frequency_cm-1": 550, "lines": [{"frequency_cm-1": 24, "symmetry": "Eu (⊥ c)", "relative_intensity": 11, "raman_active": false, "kinetic_energy": "Se 43%, Y 35%, Bi 16%"}, {"frequency_cm-1": 27, "symmetry": "Eg", "relative_intensity": null, "raman_active": true, "kinetic_energy": "Bi 77%, Se 23%"}, {"frequency_cm-1": 63, "symmetry": "A1g", "relative_intensity": null, "raman_active": true, "kinetic_energy": "Bi 63%, Se 37%"}, {"frequency_cm-1": 67, "symmetry": "Eg", "relative_intensity": null, "raman_active": true, "kinetic_energy": "Se 99%"}, {"frequency_cm-1": 71, "symmetry": "Eu (⊥ c)", "relative_intensity": 62, "raman_active": false, "kinetic_energy": "Se 56%, Bi 24%, Y 18%"}, {"frequency_cm-1": 73, "symmetry": "A2u (∥ c)", "relative_intensity": 3, "raman_active": false, "kinetic_energy": "Se 67%, Y 30%"}, {"frequency_cm-1": 92, "symmetry": "Eu (⊥ c)", "relative_intensity": 71, "raman_active": false, "kinetic_energy": "Se 68%, Bi 16%"}, {"frequency_cm-1": 95, "symmetry": "A1g", "relative_intensity": null, "raman_active": true, "kinetic_energy": "Se 83%, Bi 17%"}, {"frequency_cm-1": 95, "symmetry": "Eg", "relative_intensity": null, "raman_active": true, "kinetic_energy": "Se 76%, Bi 22%"}, {"frequency_cm-1": 118, "symmetry": "A2u (∥ c)", "relative_intensity": 0, "raman_active": false, "kinetic_energy": "Bi 40%, Y 36%, Se 18%"}, {"frequency_cm-1": 158, "symmetry": "Eg", "relative_intensity": null, "raman_active": true, "kinetic_energy": "Y 98%"}, {"frequency_cm-1": 200, "symmetry": "A2u (∥ c)", "relative_intensity": 22, "raman_active": false, "kinetic_energy": "Se 79%, Bi 15%"}, {"frequency_cm-1": 217, "symmetry": "A1g", "relative_intensity": null, "raman_active": true, "kinetic_energy": "Y 57%, Se 32%"}, {"frequency_cm-1": 234, "symmetry": "A1g", "relative_intensity": null, "raman_active": true, "kinetic_energy": "Se 48%, Y 43%"}, {"frequency_cm-1": 342, "symmetry": "Eu (⊥ c)", "relative_intensity": 100, "raman_active": false, "kinetic_energy": "O 87%", "motion": "stretches Y–O"}, {"frequency_cm-1": 354, "symmetry": "B1g", "relative_intensity": null, "raman_active": true, "kinetic_energy": "O 100%", "motion": "stretches Y–O"}, {"frequency_cm-1": 485, "symmetry": "Eg", "relative_intensity": null, "raman_active": true, "kinetic_energy": "O 100%", "motion": "stretches Y–O"}, {"frequency_cm-1": 490, "symmetry": "A2u (∥ c)", "relative_intensity": 74, "raman_active": false, "kinetic_energy": "O 86%", "motion": "stretches Y–O"}]}, "ground_state": {"method": "r²SCAN+rVV10", "program": "dft", "energy_above_hull_meV_per_atom": 56, "magnetic_order": "none"}, "notes_on_the_results": {"notes": ["The Born charges, as means over directions and each element's atoms, are 4.43 for Y, 5.84 for Bi, −3.18 for O and −3.54 for Se. A line's dipole needn't follow from the mean Born charges, since their principal values run from 2.97 to 7.27 for Bi and from −7.49 to −1.13 for Se.", "Spin–orbit coupling more than halves the gap in r²SCAN+rVV10, so these values, which leave it out, may be far off."]}, "run_times": {"this_property": ["r²SCAN+rVV10 finite-difference Γ-point phonons with their ground state, 2 runs (10 atoms): 78 s (128 k-points) and 2.4 min (392 k-points) on 16 vCPUs (Intel Xeon).", "r²SCAN DFPT permittivity and Born charges with their ground state (10 atoms, 128 k-points, 1,024-point k-mesh for the density and further k-points of its own for the field's response): 46 s on 16 vCPUs (Intel Xeon).", "Together these used 71 vCPU-minutes."]}}